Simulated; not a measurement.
{"formula": "SrCuAsSe3", "space_group": "P2_1/m", "property": "orbital make-up of the electronic states", "method": {"name": "r²SCAN, with Löwdin's projections of the states", "program": "our DFT code", "known_error": "In our tests on 61 crystals, our DFT code and VASP agreed within 0.05 eV on a centre and 1 point on a share nine times in ten, but another choice of orbitals often changes a share by 10 to 60% of itself, and typically moves a centre by 0.1 eV, or by 0.3 for an early metal's d and 0.7 for a metal's p."}, "notes": ["Our DFT code projects the states on free atoms' orbitals, made orthogonal by Löwdin's method, and our own script averages over energy, so counts and shares are approximate.", "A shell's centre is the mean energy of the middle 80% of its filled states, over all its element's atoms, and its marks are the means around their 10% and 90% points. Its count includes its share of the bonds, so a formally empty shell has one too.", "Energies are from the valence-band top, and states are counted down to −12 eV, or −17 for As 4s, As 4p and Se 4p. A shell may have gaps between its marks, so its centre is a mean and needn't be a level. Weight in a distant band can pull a mark far out, and the centre too.", "The shares of the highest filled and the lowest empty state are means over any states that are degenerate with them. Those within 0.3 eV can differ, since a flatter band nearby can outweigh that state.", "The rest of the states lies in shells that aren't named, such as most elements' outer s, or in no orbital, as between the atoms. Most metals' empty p shells aren't projected on, so their neighbours' counts and shares take in part of that weight.", "The empty d shell of Sr is projected on for the shares, and not for the counts.", "The d shell of Sr is wide enough to take in part of the neighbours' states, so its weight in the filled states can be too high.", "These states are calculated without spin–orbit coupling, which would split Se 4p.", "The remaining notes are on the crystal's structure and ground state.", "r²SCAN puts Cu's and Ag's filled d levels too high, so such a compound's gap is typically 0.6 to 1.1 eV too narrow, and can close."], "values": {"filled_shells": {"Cu 3d": {"electrons_per_atom": 9.8, "centre_eV": -2.16, "lower_mark_eV": -3.7, "upper_mark_eV": -1.0}, "As 4s": {"electrons_per_atom": 2.0, "centre_eV": -10.89, "lower_mark_eV": -15.1, "upper_mark_eV": -2.2}, "As 4p": {"electrons_per_atom": 2.6, "centre_eV": null, "lower_mark_eV": null, "upper_mark_eV": -3.1}, "Se 4p": {"electrons_per_atom": 4.8, "centre_eV": -3.39, "lower_mark_eV": -5.7, "upper_mark_eV": -1.2}}, "shares_within_0.3_eV_of_the_valence_band_top_percent": {"Se 4p": 51, "Cu 3d": 43, "Sr 4d": 5, "the rest": 2}, "shares_within_0.3_eV_of_the_conduction_band_bottom_percent": {"As 4p": 56, "Se 4p": 22, "Sr 4d": 3, "Cu 3d": 1, "the rest": 18}, "shares_of_the_highest_filled_state_percent": {"Se 4p": 54, "Cu 3d": 40, "Sr 4d": 5, "the rest": 1}, "shares_of_the_lowest_empty_state_percent": {"As 4p": 60, "Se 4p": 16, "Sr 4d": 2, "Cu 3d": 1, "the rest": 21}}, "structure": {"cell": {"a": 8.336, "b": 3.995, "c": 8.845, "beta": 104.24}, "sites": [["Sr", "2e", 0.1885, 0.25, 0.2541], ["Cu", "2e", 0.0723, 0.25, 0.5815], ["As", "2e", 0.667, 0.25, 0.1427], ["Se", "2e", 0.1191, 0.25, 0.8739], ["Se", "2e", 0.5554, 0.25, 0.8424], ["Se", "2e", 0.7686, 0.25, 0.4728]], "relaxed_in": "r²SCAN", "starting_structure": "a calculated one from the Alexandria database"}, "ground_state": {"method": "r²SCAN", "program": "our DFT code", "energy_above_hull_meV_per_atom": 96, "magnetic_order": "none"}, "notes_on_the_results": {"notes": ["Part of As 4p lies far down, among the s bands, which pull its lower mark down to −11.7 eV, and can pull its centre too, which comes out at −5.41 eV, so neither is given as a value."]}, "run_times": {"this_property": ["Our DFT code, r²SCAN single point with density of states, 2 runs (12 atoms, 128 k-points, 686-point k-mesh for the density of states): 28 to 40 s each on 16 vCPUs (AMD EPYC).", "Of these, the runs added for the analysis of the shells (methods run: r²SCAN) used 11 vCPU-minutes.", "Of these, the runs added for the analysis of the band edges (methods run: r²SCAN) used 7.5 vCPU-minutes.", "A calculation may also rest on runs that weren't added for it."]}}